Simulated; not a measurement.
{"series": "CH3CHC(O)CHCHCHCH* → CH3CHC(O)CHCHCHC* + H*, on the clean faces of conductors", "what_changes": "the face", "about": "These values are gathered from the members' own records, and the series may have further members that aren't given here. A pair of members is compared in the methods that have both. The methods disagree on it if two put it in opposite orders, each by more than any stated margin, and it's otherwise too close to tell if one is within that margin. Signs are counted likewise. A percentage is null where the mean size is within the margin. Agreement between methods doesn't show that they're right.", "quantities": [{"quantity": "the reaction's energy, in eV", "methods_and_checks": ["Plane-wave PAW DFT. rev-vdW-DF2 made the structures and vibrations, from starts that learned potentials proposed, and r²SCAN+rVV10, optB88-vdW and RPBE are single points on those structures. optB88-vdW is close kin to rev-vdW-DF2, so their agreement shows little, and RPBE has no dispersion, so it binds large fragments too weakly. A star marks what is adsorbed. Each fragment is alone in its cell on a clean face, where a film that grows is crowded and rough. Energies are electronic, with no zero-point energy unless they say so. Against 9 binding energies of H, O and small molecules on Ru, Rh and Ir, derived from measurements, the mean absolute error was 0.33 eV (29% of the mean size) in rev-vdW-DF2, 0.49 (43%) in r²SCAN+rVV10, 0.33 (29%) in optB88-vdW and 0.29 (25%) in RPBE. In rev-vdW-DF2, all of them were too strong. RPBE's error is mostly that of NH₃ and two alkanes, which it binds too weakly or not at all. In rev-vdW-DF2, 7 differences between them of over 0.2 eV (0.61 on average) were 25% off, and 100% had the right sign. So rev-vdW-DF2 missed our pass mark (0.2 eV and 25%, with differences under 50% off and 85% right in sign). Trends between faces are barely tested. No measured case had a halogen, a precursor or a large ligand, or was on Mo or a compound."], "members": [{"member": "Ir(111)", "rev-vdW-DF2": 0.02, "r²SCAN+rVV10": -0.06, "optB88-vdW": 0.05, "RPBE": 0.01}, {"member": "Rh(111)", "rev-vdW-DF2": -0.1, "r²SCAN+rVV10": -0.15, "optB88-vdW": -0.05, "RPBE": -0.09}], "agreement": {"margin": 0.05, "all methods but RPBE": {"on_each_member's_sign": {"agree": 0, "disagree": 0, "too_close_to_tell": 2}, "on_each_pair's_order": {"agree": 1, "disagree": 0}}, "all methods": {"on_each_member's_sign": {"agree": 0, "disagree": 0, "too_close_to_tell": 2}, "on_each_pair's_order": {"agree": 1, "disagree": 0}}, "r²SCAN+rVV10 against rev-vdW-DF2": {"on_each_member's_sign": {"agree": 1, "disagree": 0, "too_close_to_tell": 1}, "on_each_pair's_order": {"agree": 1, "disagree": 0}, "mean_difference": -0.065, "mean_absolute_difference_as_percent_of_the_mean_size": 108.3, "mean_absolute_difference_in_changes_between_members_as_percent_of_their_mean_size": 25.0}, "optB88-vdW against rev-vdW-DF2": {"on_each_member's_sign": {"agree": 0, "disagree": 0, "too_close_to_tell": 2}, "on_each_pair's_order": {"agree": 1, "disagree": 0}, "mean_difference": 0.04, "mean_absolute_difference_as_percent_of_the_mean_size": 66.7, "mean_absolute_difference_in_changes_between_members_as_percent_of_their_mean_size": 16.7}, "RPBE against rev-vdW-DF2": {"on_each_member's_sign": {"agree": 1, "disagree": 0, "too_close_to_tell": 1}, "on_each_pair's_order": {"agree": 1, "disagree": 0}, "mean_difference": 0.0, "mean_absolute_difference_as_percent_of_the_mean_size": 16.7, "mean_absolute_difference_in_changes_between_members_as_percent_of_their_mean_size": 16.7}}}, {"quantity": "the barrier, as the rise from the reactants to the highest of them, the top and the products, in eV", "methods_and_checks": ["Plane-wave PAW DFT. rev-vdW-DF2 made the structures and vibrations, from starts that learned potentials proposed, and r²SCAN+rVV10, optB88-vdW and RPBE are single points on those structures. optB88-vdW is close kin to rev-vdW-DF2, so their agreement shows little, and RPBE has no dispersion, so it binds large fragments too weakly. A star marks what is adsorbed. Each fragment is alone in its cell on a clean face, where a film that grows is crowded and rough. Energies are electronic, with no zero-point energy unless they say so. Against 15 barriers of small molecules on Ru, Rh, Ir and NiAl, derived from measurements (three are those of functionals that match molecular beams, one of them RPBE), the mean absolute error was 0.41 eV (46% of the mean size) in rev-vdW-DF2, 0.50 (55%) in r²SCAN+rVV10, 0.35 (39%) in optB88-vdW and 0.16 (18%) in RPBE. On average rev-vdW-DF2 put the 7 from the gas 0.56 eV (77%) too low, the 5 splittings on the surface 0.29 eV (31%) too low and the 3 recombinations 0.28 eV (22%) too high. In rev-vdW-DF2, 29 differences between them of over 0.2 eV (0.87 on average) were 58% off, and 86% had the right sign. So rev-vdW-DF2 missed our pass mark (0.2 eV and 25%, with differences under 50% off and 85% right in sign). RPBE met it. Trends between faces are barely tested. No measured case had a halogen, a precursor or a large ligand, or was on Mo or a silicide."], "members": [{"member": "Ir(111)", "rev-vdW-DF2": 0.53, "r²SCAN+rVV10": 0.51, "optB88-vdW": 0.61, "RPBE": 0.57}, {"member": "Rh(111)", "rev-vdW-DF2": 0.41, "r²SCAN+rVV10": 0.39, "optB88-vdW": 0.46, "RPBE": 0.43}], "agreement": {"margin": 0.05, "all methods but RPBE": {"on_each_member's_sign": {"agree": 2, "disagree": 0}, "on_each_pair's_order": {"agree": 1, "disagree": 0}}, "all methods": {"on_each_member's_sign": {"agree": 2, "disagree": 0}, "on_each_pair's_order": {"agree": 1, "disagree": 0}}, "r²SCAN+rVV10 against rev-vdW-DF2": {"on_each_member's_sign": {"agree": 2, "disagree": 0}, "on_each_pair's_order": {"agree": 1, "disagree": 0}, "mean_difference": -0.02, "mean_absolute_difference_as_percent_of_the_mean_size": 4.3, "mean_absolute_difference_in_changes_between_members_as_percent_of_their_mean_size": 0.0}, "optB88-vdW against rev-vdW-DF2": {"on_each_member's_sign": {"agree": 2, "disagree": 0}, "on_each_pair's_order": {"agree": 1, "disagree": 0}, "mean_difference": 0.065, "mean_absolute_difference_as_percent_of_the_mean_size": 13.8, "mean_absolute_difference_in_changes_between_members_as_percent_of_their_mean_size": 25.0}, "RPBE against rev-vdW-DF2": {"on_each_member's_sign": {"agree": 2, "disagree": 0}, "on_each_pair's_order": {"agree": 1, "disagree": 0}, "mean_difference": 0.03, "mean_absolute_difference_as_percent_of_the_mean_size": 6.4, "mean_absolute_difference_in_changes_between_members_as_percent_of_their_mean_size": 16.7}}}]}